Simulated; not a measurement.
{"formula": "LaMg2Zn2Ga2", "space_group": "R-3m", "property": "electric field gradients and quadrupole couplings", "method": {"name": "r²SCAN", "program": "dft", "known_error": "In our tests on 74 crystals, 83 quadrupole couplings of various elements lay typically 10% from the measured ones, and within 25% four times in five, though small ones can be far off."}, "notes": ["The gradients are for atoms at rest. Vzz is the tensor's principal value of largest size. A coupling is the size of eQVzz/h, for the isotope's tabulated quadrupole moment Q (Stone, IAEA, INDC(NDS)-0833, 2021)."], "caution": "Some of these results are doubtful; see the notes after them.", "values": {"sites": {"La": {"Vzz_1e21_V_per_m2": 1.51, "asymmetry": 0.0, "isotope": "139La", "quadrupole_coupling_size_MHz": 7.52, "highest_NQR_line_MHz": 1.61}, "Mg": {"Vzz_1e21_V_per_m2": -0.28, "asymmetry": 0.0, "isotope": "25Mg", "quadrupole_coupling_size_MHz": 1.34, "highest_NQR_line_MHz": 0.401}, "Zn": {"Vzz_1e21_V_per_m2": 6.73, "asymmetry": 0.0, "isotope": "67Zn", "quadrupole_coupling_size_MHz": 19.8, "highest_NQR_line_MHz": 5.95}, "Ga": {"Vzz_1e21_V_per_m2": 1.45, "asymmetry": 0.0, "Vzz_axis": "along c", "isotope": "69Ga", "quadrupole_coupling_size_MHz": 5.98, "highest_NQR_line_MHz": 2.99}}}, "structure": {"cell": {"a": 4.391, "c": 25.745}, "sites": [["La", "3a", 0, 0, 0], ["Mg", "6c", 0, 0, 0.1358], ["Zn", "6c", 0, 0, 0.4153], ["Ga", "6c", 0, 0, 0.2515]], "relaxed_in": "r²SCAN", "starting_structure": "a calculated one from the Alexandria database"}, "ground_state": {"method": "r²SCAN", "program": "dft", "energy_above_hull_meV_per_atom": 21, "magnetic_order": "none"}, "notes_on_the_results": {"notes": ["At Ga, a coarser mesh of k-points changes the gradient by 7%.", "By Löwdin's projections, Ga's p orbital along the axis of Vzz holds 1.21 electrons, and the two across it 1.16 each on average. These counts move charge from anions to cations, so they compare only between sites with like neighbours, and to about 0.03 electron. In our tests an imbalance of under 0.2 electron followed the gradient poorly.", "At La, Mg and Zn, a coarser mesh of k-points may change the gradient by up to a quarter, or by 0.04 × 10²¹ V/m² where it is small."]}, "run_times": {"this_property": ["r²SCAN single point with electric field gradients (7 atoms, 3,200 k-points): 12 s on 16 vCPUs (AMD EPYC).", "r²SCAN single point with electric field gradients (7 atoms, 1,350 k-points): 22 s on 4 vCPUs (AMD EPYC).", "r²SCAN single point (7 atoms, 722 k-points): 18 s on 4 vCPUs (AMD EPYC).", "Together these used 5.9 vCPU-minutes."]}}